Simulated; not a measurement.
{"formula": "AgSn3Te4", "space_group": "P2/c", "property": "relaxed structure and formation energy", "method": {"name": "r²SCAN+rVV10", "program": "our DFT code"}, "notes": ["A learned potential took the relaxation's first steps, and DFT finished it. No distortion of lower symmetry was looked for, except any that an order of spins or orbitals brings, so the crystal may be unstable against one.", "The values with spin–orbit coupling rest on a further run, with no atom moved. All the others leave it out. In our tests on six compounds, our DFT code and VASP differed by 0.01 eV per atom on average in the coupling's effect on the formation energy.", "The hull is built from a list of measured and predicted phases of these elements, in the same method. Most of those were relaxed by a learned potential and then loosely by DFT, which in a few left the potential's cell as it was.", "In our tests the cohesive energies of 22 transition metals missed by 0.4 eV per atom on average, and a compound carries its elements' errors in proportion.", "The states at the Fermi level are averaged over about 0.1 eV.", "A label such as Sn1 counts that element's sites, in the structure's order.", "The formation energy is relative to fcc Ag, grey Sn and trigonal Te.", "Our list of phases has no other structure of this formula, so none was compared."], "structure": {"cell": {"a": 7.548, "b": 8.741, "c": 7.572, "beta": 109.79}, "sites": [["Ag", "2e", 0, 0.1244, 0.25], ["Sn", "2e", 0, 0.6276, 0.25], ["Sn", "2f", 0.5, 0.3717, 0.25], ["Sn", "2f", 0.5, 0.8778, 0.25], ["Te", "4g", 0.2407, 0.1204, 0.9997], ["Te", "4g", 0.2441, 0.3686, 0.4947]], "relaxed_in": "r²SCAN+rVV10", "before_relaxation": {"source": "a calculated one from the Alexandria database", "space_group": "P2/c", "cell": {"a": 7.669, "b": 8.794, "c": 7.669, "beta": 109.84}, "sites": [["Ag", "2e", 0, 0.1261, 0.25], ["Sn", "2e", 0, 0.6281, 0.25], ["Sn", "2f", 0.5, 0.3697, 0.25], ["Sn", "2f", 0.5, 0.8771, 0.25], ["Te", "4g", 0.2391, 0.1186, 0.9985], ["Te", "4g", 0.2453, 0.3701, 0.4955]]}}, "values": {"formation_energy_eV_per_atom": -0.228, "energy_above_hull_meV_per_atom": 18, "cohesive_energy_eV_per_atom": 3.18, "band_gap_eV": 0.0, "states_at_fermi_level_per_eV_per_atom": 0.43, "unenhanced_sommerfeld_coefficient_mJ_per_K2_per_mol_of_atoms": 1.01, "density_g_per_cm3": 6.88, "volume_Å3_per_atom": 29.38, "magnetic_order": "none", "formation_energy_with_spin_orbit_eV_per_atom": -0.218, "band_gap_with_spin_orbit_eV": 0.0, "states_at_fermi_level_with_spin_orbit_per_eV_per_atom": 0.42, "dimensions_of_bonding": 3, "is_polar": false, "nearest_neighbours_Å": {"Ag–Te": 3.01, "Sn–Te": 3.07}, "neighbours": {"Ag": "6 Te (2 at 3.01, 2 at 3.02 and 2 at 3.04 Å) [AgTe₆ octahedron]", "Sn1": "6 Te (2 at 3.07, 2 at 3.09 and 2 at 3.10 Å) [SnTe₆ octahedron, angles 86 to 93°]", "Sn2": "6 Te (2 at 3.10, 2 at 3.12 and 2 at 3.18 Å) [SnTe₆ octahedron]", "Sn3": "6 Te (2 at 3.07, 2 at 3.09 and 2 at 3.15 Å) [SnTe₆ octahedron]", "Te1": "2 Ag at 3.02 and 3.04 Å and 4 Sn (2 at 3.07, 1 at 3.12 and 1 at 3.15 Å)", "Te2": "1 Ag at 3.01 Å and 5 Sn (2 at 3.09, 2 at 3.10 and 1 at 3.18 Å)"}, "lowest_mixture_of_other_formulas": [{"formula": "SnTe", "space_group": "Fm-3m", "share_of_atoms": 0.5, "formation_energy_eV_per_atom": -0.283, "structure_is_from": "the Materials Project"}, {"formula": "AgSnTe2", "space_group": "R-3m", "share_of_atoms": 0.5, "formation_energy_eV_per_atom": -0.208, "structure_is_by_analogy": true}], "energy_above_that_mixture_meV_per_atom": 18}, "notes_on_the_results": {"notes": ["Through its 6 Te, Ag shares edges with 2 Ag and 10 Sn, and corners with 6 Sn. Through its 6 Te, Sn1 shares edges with 4 Ag and 8 Sn, and corners with 6 Sn (Sn–Te–Sn 177 to 178°). Through its 6 Te, Sn2 shares edges with 2 Ag and 10 Sn, and corners with 4 Ag and 2 Sn (Sn–Te–Sn 178°). Through its 6 Te, Sn3 shares edges with 4 Ag and 8 Sn, and corners with 2 Ag and 4 Sn (Sn–Te–Sn 177°).", "The relaxed crystal is itself among the listed phases, one from Alexandria.", "No lower state came from starting with parallel spins."], "on_the_method": {"known_error": "On compounds with a large volume per atom in our tests, it missed measured formation enthalpies by 0.06 eV per atom and volumes by 1.7% on average. Its competing phases and elements may have used any of our builds. Put on one zero, their energies agreed within 0.13 meV per atom in nine of ten, but about one magnetic run in fifty ended in another state."}}, "run_times": {"relaxation_and_ground_state": ["The learned potential PET-MAD, first guess at the structure, which DFT may not use (16 atoms): 11 s on 4 vCPUs (AMD EPYC).", "Our DFT code, r²SCAN+rVV10 single point, 5 runs (16 atoms): from 28 s (72 k-points, light settings) to 4.2 min (192 k-points) on 4 vCPUs, summing to 6.7 min.", "Our DFT code, r²SCAN+rVV10 relaxation (16 atoms, 72 k-points, 5 steps): 40 s on 4 vCPUs (Intel Xeon 6975P-C).", "Our DFT code, r²SCAN+rVV10 relaxation (16 atoms, 192 k-points, 4 steps): 25 s on 16 vCPUs (AMD EPYC 9R45).", "Our DFT code, r²SCAN+rVV10 single point with band energies (16 atoms, 120 k-points, bands at 171 k-points): 34 s on 16 vCPUs (Intel Xeon 6975P-C).", "Our DFT code, r²SCAN+rVV10 single point with density of states (16 atoms, 40 k-points, 320-point k-mesh for the density of states): 36 s on 4 vCPUs (AMD EPYC 9R45).", "Our DFT code, r²SCAN+rVV10+SOC single point with density of states (16 atoms, 40 k-points, 320-point k-mesh for the density of states): 1.9 min on 16 vCPUs (Intel Xeon Platinum 8375C).", "Together these used 78 vCPU-minutes."]}}